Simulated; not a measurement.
{"formula": "In3Sn", "space_group": "Immm", "property": "Mössbauer parameters", "of": {"nucleus": "119Sn"}, "method": {"name": "r²SCAN", "program": "dft", "known_error": "In our tests its isomer shifts missed 27 measured ones by 0.12 mm/s on average, and its splittings were typically a quarter off, and too large for tin(II)."}, "notes": ["The parameters are for atoms at rest. Velocities are for the γ ray of 23.87 keV. The splitting has the sign of eQVzz, for the excited level's tabulated quadrupole moment Q of −132 mb (Stone, IAEA, INDC(NDS)-0833, 2021).", "The isomer shift is against CaSnO₃ or SnO₂, from the density at the nucleus by a straight line that is fitted to the measured shifts of 27 sites. How well it ranks similar crystals hasn't been tested.", "Spin–orbit coupling is left out, which can move the gradients at and beside In and Sn. In our tests it moved some heavy elements' by next to nothing, and Bi's in Bi₂Se₃ by over half.", "The remaining notes are on the crystal's structure and ground state.", "r²SCAN puts grey tin, the reference for Sn, about 0.1 eV per atom too far below white tin, the metal (against the real difference in Mehl et al., arXiv:2010.07168). So a metal's formation energy can be about 0.1 eV too high for each Sn atom, as our fit to measured intermetallics also finds, with a wide scatter. That changes its energy above the hull only where elemental Sn is a competing phase."], "caution": "The crystal's structure or ground state is in some doubt; see the notes after the results.", "values": {"sites": {"Sn": {"isomer_shift_mm_per_s": 2.78, "quadrupole_splitting_mm_per_s": 0.29, "Vzz_1e21_V_per_m2": -3.38, "asymmetry": 0.34, "Vzz_axis": "along c"}}}, "structure": {"cell": {"a": 3.311, "b": 5.681, "c": 11.388}, "sites": [["In", "2a", 0, 0, 0], ["In", "4j", 0.5, 0, 0.2547], ["Sn", "2c", 0.5, 0.5, 0]], "relaxed_in": "r²SCAN", "starting_structure": "a calculated one from the Alexandria database"}, "ground_state": {"method": "r²SCAN", "program": "dft", "energy_above_hull_meV_per_atom": 69, "magnetic_order": "none"}, "notes_on_the_results": {"notes": ["At Sn, a coarser mesh of k-points changes the quadrupole splitting by 0.03 mm/s.", "By Löwdin's projections, Sn's valence shell holds 1.57 s and 2.30 p electrons, of which the p orbital along the axis of Vzz holds 0.78 electrons, and the two across it 0.76 each on average. These counts move charge from anions to cations, so they compare only between sites with like neighbours, and to about 0.03 electron. In our tests an imbalance of under 0.2 electron followed the gradient poorly. In a few test crystals an s electron was worth about +3.6 mm/s of shift, and a p electron −0.4.", "The remaining notes are on the crystal's structure and ground state.", "The crystal's relaxation moved far from the starting structure.", "The crystal's relaxation began in space group Imm2 with 4 atoms in the primitive cell, and ended within 0.03 Å of the higher symmetry of space group Immm.", "Another structure of this formula, one from the Materials Project in space group C2/m, lies 7 meV per atom below the crystal."]}, "run_times": {"this_property": ["r²SCAN single point with electric field gradients, 2 runs (4 atoms): 34 s (3,645 k-points) and 50 s (10,000 k-points) on 16 vCPUs (Intel Xeon).", "r²SCAN single point (4 atoms, 1,920 k-points): 66 s on 4 vCPUs (Intel Xeon).", "Together these used 27 vCPU-minutes."]}}